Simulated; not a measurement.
{"series": "Permittivity and gap: perovskite SrTiO₃ with n times 1 Ba for Sr, in the lowest arrangement found, stress-free", "what_changes": "the share", "about": "These values are gathered from the members' own records, and the series may have further members that aren't given here. A pair of members is compared in the methods that have both. The methods disagree on it if two put it in opposite orders, each by more than any stated margin, and it's otherwise too close to tell if one is within that margin. Signs are counted likewise. A percentage is null where the mean size is within the margin. Agreement between methods doesn't show that they're right.", "quantities": [{"quantity": "1000 over the mean static permittivity", "methods_and_checks": [{"for": ["n = 0"], "about": "DFT in VASP at 0 K, in small ordered cells, from structures that the learned potential PET-MAD proposed. Each functional has its own relaxations. A ferroelectric cell's permittivity is that of one frozen domain. So a dopant or strain that makes it more polar can lower it here, and yet raise it at room temperature, by bringing the Curie point nearer. No such permittivity has a check against measurements. Of the checks against measurements that bear on such cells, r²SCAN+rVV10 passed 2 and missed 2, as the members' records say. Undoped SrTiO₃ is slightly ferroelectric here in r²SCAN+rVV10 and PBEsol, but not in the LDA, so a change that undoes this can raise its permittivity. The real crystal isn't polar even when cold, because of its ions' quantum motion, which is left out here."}, {"for": ["n = 1 in 8 formula units, Sr₇BaTi₈O₂₄", "n = 1 in 4 formula units, Sr₃BaTi₄O₁₂", "n = 3 in 4 formula units, SrBa₃Ti₄O₁₂"], "about": "DFT in VASP at 0 K, in small ordered cells, from structures that the learned potential PET-MAD proposed. Each functional has its own relaxations. A ferroelectric cell's permittivity is that of one frozen domain. So a dopant or strain that makes it more polar can lower it here, and yet raise it at room temperature, by bringing the Curie point nearer. No such permittivity has a check against measurements. Of the checks against measurements that bear on such cells, r²SCAN+rVV10 passed 2 and missed 3, as the members' records say. It missed the check of changes with doping and alloying. A doped cell is one arrangement in one shape of cell, either of which can decide the sign of a change. Undoped SrTiO₃ is slightly ferroelectric here in r²SCAN+rVV10 and PBEsol, but not in the LDA, so a change that undoes this can raise its permittivity. The real crystal isn't polar even when cold, because of its ions' quantum motion, which is left out here."}], "members": [{"member": "n = 0", "note": "By formal charges, its ions' shifts give a polarisation in µC/cm² of 8.6 in r²SCAN+rVV10, 13.5 in PBEsol and 0 in the LDA. Its own record lists a doubt.", "PBEsol": 3.1}, {"member": "n = 1 in 8 formula units, Sr₇BaTi₈O₂₄", "note": "By formal charges, its ions' shifts give a polarisation in µC/cm² of 11.5 in r²SCAN+rVV10, 14.9 in PBEsol and 4.1 in the LDA. Its own record lists a doubt.", "r²SCAN+rVV10": 3.0, "PBEsol": 4.3, "LDA": 0.8}, {"member": "n = 1 in 4 formula units, Sr₃BaTi₄O₁₂", "note": "By formal charges, its ions' shifts give a polarisation in µC/cm² of 14.2 in r²SCAN+rVV10, 16.3 in PBEsol and 9.1 in the LDA. Its own record lists a doubt.", "r²SCAN+rVV10": 3.8, "PBEsol": 4.5, "LDA": 0.8}, {"member": "n = 3 in 4 formula units, SrBa₃Ti₄O₁₂", "note": "By formal charges, its ions' shifts give a polarisation in µC/cm² of 21.2 in r²SCAN+rVV10, 21.1 in PBEsol and 15.4 in the LDA. Its own record lists a doubt.", "r²SCAN+rVV10": 14.4, "PBEsol": 12.8, "LDA": 6.4}]}, {"quantity": "the permittivity between fields of ±1 MV/cm along the most polarisable axis", "methods_and_checks": [{"for": ["n = 0"], "about": "DFT in VASP at 0 K, in small ordered cells, from structures that the learned potential PET-MAD proposed. Each functional has its own relaxations. Of the checks against measurements that bear on such cells, r²SCAN+rVV10 passed none and missed 1, as the members' records say."}, {"for": ["n = 1 in 8 formula units, Sr₇BaTi₈O₂₄", "n = 1 in 4 formula units, Sr₃BaTi₄O₁₂", "n = 3 in 4 formula units, SrBa₃Ti₄O₁₂"], "about": "DFT in VASP at 0 K, in small ordered cells, from structures that the learned potential PET-MAD proposed. Each functional has its own relaxations. Of the checks against measurements that bear on such cells, r²SCAN+rVV10 passed none and missed 1, as the members' records say. A doped cell is one arrangement in one shape of cell, either of which can decide the sign of a change."}], "members": [{"member": "n = 0", "note": "The field switches it in r²SCAN+rVV10 and PBEsol. Its own record lists a doubt.", "r²SCAN+rVV10": 239.0, "PBEsol": 267.0, "LDA": 195.0}, {"member": "n = 1 in 8 formula units, Sr₇BaTi₈O₂₄", "note": "The field switches it in every functional. Its own record lists a doubt.", "r²SCAN+rVV10": 253.0, "PBEsol": 269.0, "LDA": 226.0}, {"member": "n = 1 in 4 formula units, Sr₃BaTi₄O₁₂", "note": "The field switches it in r²SCAN+rVV10 and PBEsol. Its own record lists a doubt.", "r²SCAN+rVV10": 241.0, "PBEsol": 251.0, "LDA": 229.0}, {"member": "n = 3 in 4 formula units, SrBa₃Ti₄O₁₂", "note": "The field switches it in every functional. Its own record lists a doubt.", "r²SCAN+rVV10": 268.0, "PBEsol": 270.0, "LDA": 240.0}], "agreement": {"margin": 7.2, "all methods": {"on_each_member's_sign": {"agree": 4, "disagree": 0}, "on_each_pair's_order": {"agree": 1, "disagree": 1, "too_close_to_tell": 4}}, "PBEsol against r²SCAN+rVV10": {"on_each_member's_sign": {"agree": 4, "disagree": 0}, "on_each_pair's_order": {"agree": 2, "disagree": 0, "too_close_to_tell": 4}, "mean_difference": 14.0, "mean_absolute_difference_as_percent_of_the_mean_size": 5.6, "mean_absolute_difference_in_changes_between_members_as_percent_of_their_mean_size": 84.8}, "LDA against r²SCAN+rVV10": {"on_each_member's_sign": {"agree": 4, "disagree": 0}, "on_each_pair's_order": {"agree": 4, "disagree": 0, "too_close_to_tell": 2}, "mean_difference": -27.8, "mean_absolute_difference_as_percent_of_the_mean_size": 11.1, "mean_absolute_difference_in_changes_between_members_as_percent_of_their_mean_size": 98.0}}}, {"quantity": "the gap, in eV", "methods_and_checks": [{"for": ["n = 0"], "about": "DFT in VASP at 0 K, in small ordered cells, from structures that the learned potential PET-MAD proposed. Each functional has its own relaxations, but for the hybrids and any G₀W₀, which are on the r²SCAN+rVV10 structures. Of the checks against measurements that bear on such cells, HSE06 passed 1 and missed none, as the members' records say."}, {"for": ["n = 1 in 8 formula units, Sr₇BaTi₈O₂₄", "n = 1 in 4 formula units, Sr₃BaTi₄O₁₂", "n = 3 in 4 formula units, SrBa₃Ti₄O₁₂"], "about": "DFT in VASP at 0 K, in small ordered cells, from structures that the learned potential PET-MAD proposed. Each functional has its own relaxations, but for the hybrids and any G₀W₀, which are on the r²SCAN+rVV10 structures. Of the checks against measurements that bear on such cells, HSE06 passed 1 and missed none, as the members' records say. A doped cell is one arrangement in one shape of cell, either of which can decide the sign of a change."}], "members": [{"member": "n = 0", "note": "Its own record lists a doubt.", "r²SCAN+rVV10": 2.38, "PBEsol": 2.12, "LDA": 1.98, "HSE06": 3.49, "dielectric-dependent hybrid": 3.42}, {"member": "n = 1 in 8 formula units, Sr₇BaTi₈O₂₄", "note": "Its own record lists a doubt.", "r²SCAN+rVV10": 2.36, "PBEsol": 2.06, "LDA": 1.91, "HSE06": 3.47, "dielectric-dependent hybrid": 3.39}, {"member": "n = 1 in 4 formula units, Sr₃BaTi₄O₁₂", "note": "Its own record lists a doubt.", "r²SCAN+rVV10": 2.38, "PBEsol": 2.01, "LDA": 1.88, "HSE06": 3.49, "dielectric-dependent hybrid": 3.43}, {"member": "n = 3 in 4 formula units, SrBa₃Ti₄O₁₂", "note": "Its own record lists a doubt.", "r²SCAN+rVV10": 2.62, "PBEsol": 2.2, "LDA": 2.01, "HSE06": 3.73, "dielectric-dependent hybrid": 3.72}], "agreement": {"margin": 0.02, "all methods": {"on_each_member's_sign": {"agree": 4, "disagree": 0}, "on_each_pair's_order": {"agree": 3, "disagree": 1, "too_close_to_tell": 2}}, "PBEsol against r²SCAN+rVV10": {"on_each_member's_sign": {"agree": 4, "disagree": 0}, "on_each_pair's_order": {"agree": 3, "disagree": 0, "too_close_to_tell": 3}, "mean_difference": -0.337, "mean_absolute_difference_as_percent_of_the_mean_size": 13.9, "mean_absolute_difference_in_changes_between_members_as_percent_of_their_mean_size": 70.5}, "LDA against r²SCAN+rVV10": {"on_each_member's_sign": {"agree": 4, "disagree": 0}, "on_each_pair's_order": {"agree": 3, "disagree": 0, "too_close_to_tell": 3}, "mean_difference": -0.49, "mean_absolute_difference_as_percent_of_the_mean_size": 20.1, "mean_absolute_difference_in_changes_between_members_as_percent_of_their_mean_size": 87.2}, "HSE06 against r²SCAN+rVV10": {"on_each_member's_sign": {"agree": 4, "disagree": 0}, "on_each_pair's_order": {"agree": 3, "disagree": 0, "too_close_to_tell": 3}, "mean_difference": 1.11, "mean_absolute_difference_as_percent_of_the_mean_size": 45.6, "mean_absolute_difference_in_changes_between_members_as_percent_of_their_mean_size": 0.0}, "dielectric-dependent hybrid against r²SCAN+rVV10": {"on_each_member's_sign": {"agree": 4, "disagree": 0}, "on_each_pair's_order": {"agree": 3, "disagree": 0, "too_close_to_tell": 3}, "mean_difference": 1.06, "mean_absolute_difference_as_percent_of_the_mean_size": 43.3, "mean_absolute_difference_in_changes_between_members_as_percent_of_their_mean_size": 28.2}}}]}